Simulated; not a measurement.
{"series": "Wet etching of Si(SiH₃)₃–Cl, with no further water molecules", "what_changes": "the etchant", "about": "These values are gathered from the members' own records, and the series may have further members that aren't given here. A pair of members is compared in the methods that have both. The methods disagree on it if two put it in opposite orders, each by more than any stated margin, and it's otherwise too close to tell if one is within that margin. Signs are counted likewise. A percentage is null where the mean size is within the margin. Agreement between methods doesn't show that they're right.", "quantities": [{"quantity": "the free-energy barrier at 25 °C, in kJ/mol, as the largest rise from the separate reactants, their complex or an intermediate", "methods_and_checks": ["Each cluster is a free molecule, whose name gives the bond that breaks after a dash, or as atoms 1 and 2 of its SMILES, and one step's rate isn't a film's etch rate. The functionals' values are def2-TZVPD single points by PySCF 2.15.1, in SMD water unless another continuum is named, on B3LYP-D4's structures, which a learned potential proposed, and with B3LYP-D4's vibrations. Any CCSD(T) is Psi4 1.11's DLPNO, with MP2's correction to the basis limit and ωB97M-V's solvation. The separate reactants are the cluster alone, and the etchant with its waters, each at 1 mol/L but for water, which is pure. Every method's barrier is along the path whose top is the lowest found by ωB97M-V, though it may start from a minimum beside that path, and every method's highest free energy is on that same path, which needn't be the lowest by the other methods. These calculations missed their check against measurements. ωB97M-V's barriers are 13 kJ/mol (17%) off on average for molecules in water, and order 49 of 53 clearly different pairs rightly, but its differences are about as far off as the measured ones are large. Against films' etch rates it's 27 kJ/mol (30%) off for Si, Ge and their compounds, and 44 (54%) too low for metals' oxides. It orders only 24 of 35 clear pairs of films rightly, and wrongly makes nitride faster than silica in dilute HF, and Ge slower than Si in H₂O₂.", {"for": ["OH⁻", "H₃O⁺ (hydrolysis)", "F⁻", "HF₂⁻"], "about": "The continuum alone hydrates a small ion too weakly, so with few waters the separate reactants lie too high, by tens of kJ/mol where there are none, and the levels above them are too low. The barrier can still be much higher, with so little water to carry a proton or hydrate the group that leaves."}, {"for": ["OH⁻", "H₃O⁺ (hydrolysis)"], "about": "Water's own path also runs in such a bath, so a barrier above water's doesn't mean that this etchant slows the step."}], "members": [{"member": "water", "note": "Direct.", "ωB97M-V": 104.5, "PBE0-D3(BJ)": 107.0, "r²SCAN-D4": 103.2, "LC-ωPBE-D3(BJ)": 113.4, "CCSD(T)": 114.4, "ωB97M-V in C-PCM": 104.5}, {"member": "OH⁻", "note": "Direct. Its record lists a doubt.", "ωB97M-V": 20.2, "PBE0-D3(BJ)": 24.6, "r²SCAN-D4": 17.6, "LC-ωPBE-D3(BJ)": 26.1, "CCSD(T)": 23.3, "ωB97M-V in C-PCM": 21.5}, {"member": "H₃O⁺ (hydrolysis)", "note": "Direct.", "ωB97M-V": 189.9, "PBE0-D3(BJ)": 185.2, "r²SCAN-D4": 184.7, "LC-ωPBE-D3(BJ)": 196.4, "CCSD(T)": 202.0, "ωB97M-V in C-PCM": 170.3}, {"member": "HF", "note": "Direct.", "ωB97M-V": 152.4, "PBE0-D3(BJ)": 156.4, "r²SCAN-D4": 147.0, "LC-ωPBE-D3(BJ)": 166.7, "CCSD(T)": 167.5, "ωB97M-V in C-PCM": 151.8}, {"member": "F⁻", "note": "Direct. Its record lists a doubt.", "ωB97M-V": 19.2, "PBE0-D3(BJ)": 24.0, "r²SCAN-D4": 17.2, "LC-ωPBE-D3(BJ)": 25.2, "CCSD(T)": 21.9, "ωB97M-V in C-PCM": 20.1}, {"member": "HF₂⁻", "note": "Associative. Its record lists a doubt.", "ωB97M-V": 24.2, "PBE0-D3(BJ)": 31.4, "r²SCAN-D4": 24.4, "LC-ωPBE-D3(BJ)": 30.6, "CCSD(T)": 28.0, "ωB97M-V in C-PCM": 25.5}], "agreement": {"margin": 4.0, "all methods": {"on_each_member's_sign": {"agree": 6, "disagree": 0}, "on_each_pair's_order": {"agree": 13, "disagree": 0, "too_close_to_tell": 2}}, "PBE0-D3(BJ) against ωB97M-V": {"on_each_member's_sign": {"agree": 6, "disagree": 0}, "on_each_pair's_order": {"agree": 13, "disagree": 0, "too_close_to_tell": 2}, "mean_difference": 3.03, "mean_absolute_difference_as_percent_of_the_mean_size": 5.4, "mean_absolute_difference_in_changes_between_members_as_percent_of_their_mean_size": 5.0}, "r²SCAN-D4 against ωB97M-V": {"on_each_member's_sign": {"agree": 6, "disagree": 0}, "on_each_pair's_order": {"agree": 13, "disagree": 0, "too_close_to_tell": 2}, "mean_difference": -2.72, "mean_absolute_difference_as_percent_of_the_mean_size": 3.3, "mean_absolute_difference_in_changes_between_members_as_percent_of_their_mean_size": 3.0}, "LC-ωPBE-D3(BJ) against ωB97M-V": {"on_each_member's_sign": {"agree": 6, "disagree": 0}, "on_each_pair's_order": {"agree": 13, "disagree": 0, "too_close_to_tell": 2}, "mean_difference": 8.0, "mean_absolute_difference_as_percent_of_the_mean_size": 9.4, "mean_absolute_difference_in_changes_between_members_as_percent_of_their_mean_size": 3.8}, "CCSD(T) against ωB97M-V": {"on_each_member's_sign": {"agree": 6, "disagree": 0}, "on_each_pair's_order": {"agree": 13, "disagree": 0, "too_close_to_tell": 2}, "mean_difference": 7.78, "mean_absolute_difference_as_percent_of_the_mean_size": 9.1, "mean_absolute_difference_in_changes_between_members_as_percent_of_their_mean_size": 7.1}, "ωB97M-V in C-PCM against ωB97M-V": {"on_each_member's_sign": {"agree": 6, "disagree": 0}, "on_each_pair's_order": {"agree": 13, "disagree": 0, "too_close_to_tell": 2}, "mean_difference": -2.78, "mean_absolute_difference_as_percent_of_the_mean_size": 4.6, "mean_absolute_difference_in_changes_between_members_as_percent_of_their_mean_size": 8.4}}}, {"quantity": "the path's highest free energy above the separate reactants at 25 °C, in kJ/mol", "methods_and_checks": ["Each cluster is a free molecule, whose name gives the bond that breaks after a dash, or as atoms 1 and 2 of its SMILES, and one step's rate isn't a film's etch rate. The functionals' values are def2-TZVPD single points by PySCF 2.15.1, in SMD water unless another continuum is named, on B3LYP-D4's structures, which a learned potential proposed, and with B3LYP-D4's vibrations. Any CCSD(T) is Psi4 1.11's DLPNO, with MP2's correction to the basis limit and ωB97M-V's solvation. The separate reactants are the cluster alone, and the etchant with its waters, each at 1 mol/L but for water, which is pure. Every method's barrier is along the path whose top is the lowest found by ωB97M-V, though it may start from a minimum beside that path, and every method's highest free energy is on that same path, which needn't be the lowest by the other methods. These calculations missed their check against measurements. ωB97M-V's barriers are 13 kJ/mol (17%) off on average for molecules in water, and order 49 of 53 clearly different pairs rightly, but its differences are about as far off as the measured ones are large. Against films' etch rates it's 27 kJ/mol (30%) off for Si, Ge and their compounds, and 44 (54%) too low for metals' oxides. It orders only 24 of 35 clear pairs of films rightly, and wrongly makes nitride faster than silica in dilute HF, and Ge slower than Si in H₂O₂.", {"for": ["OH⁻", "H₃O⁺ (hydrolysis)", "F⁻", "HF₂⁻"], "about": "The continuum alone hydrates a small ion too weakly, so with few waters the separate reactants lie too high, by tens of kJ/mol where there are none, and the levels above them are too low. The barrier can still be much higher, with so little water to carry a proton or hydrate the group that leaves."}, {"for": ["OH⁻", "H₃O⁺ (hydrolysis)"], "about": "Water's own path also runs in such a bath, so a barrier above water's doesn't mean that this etchant slows the step."}], "members": [{"member": "water", "ωB97M-V": 104.5, "PBE0-D3(BJ)": 107.0, "r²SCAN-D4": 103.2, "LC-ωPBE-D3(BJ)": 113.4, "CCSD(T)": 114.4, "ωB97M-V in C-PCM": 104.5}, {"member": "OH⁻", "ωB97M-V": 20.2, "PBE0-D3(BJ)": 24.6, "r²SCAN-D4": 17.6, "LC-ωPBE-D3(BJ)": 26.1, "CCSD(T)": 23.3, "ωB97M-V in C-PCM": 21.5}, {"member": "H₃O⁺ (hydrolysis)", "ωB97M-V": 189.9, "PBE0-D3(BJ)": 185.2, "r²SCAN-D4": 184.7, "LC-ωPBE-D3(BJ)": 196.4, "CCSD(T)": 202.0, "ωB97M-V in C-PCM": 170.3}, {"member": "HF", "ωB97M-V": 152.4, "PBE0-D3(BJ)": 156.4, "r²SCAN-D4": 147.0, "LC-ωPBE-D3(BJ)": 166.7, "CCSD(T)": 167.5, "ωB97M-V in C-PCM": 151.8}, {"member": "F⁻", "ωB97M-V": 19.2, "PBE0-D3(BJ)": 24.0, "r²SCAN-D4": 17.2, "LC-ωPBE-D3(BJ)": 25.2, "CCSD(T)": 21.9, "ωB97M-V in C-PCM": 20.1}, {"member": "HF₂⁻", "ωB97M-V": 24.2, "PBE0-D3(BJ)": 31.4, "r²SCAN-D4": 24.4, "LC-ωPBE-D3(BJ)": 30.6, "CCSD(T)": 28.0, "ωB97M-V in C-PCM": 25.5}], "agreement": {"margin": 4.0, "all methods": {"on_each_member's_sign": {"agree": 6, "disagree": 0}, "on_each_pair's_order": {"agree": 13, "disagree": 0, "too_close_to_tell": 2}}, "PBE0-D3(BJ) against ωB97M-V": {"on_each_member's_sign": {"agree": 6, "disagree": 0}, "on_each_pair's_order": {"agree": 13, "disagree": 0, "too_close_to_tell": 2}, "mean_difference": 3.03, "mean_absolute_difference_as_percent_of_the_mean_size": 5.4, "mean_absolute_difference_in_changes_between_members_as_percent_of_their_mean_size": 5.0}, "r²SCAN-D4 against ωB97M-V": {"on_each_member's_sign": {"agree": 6, "disagree": 0}, "on_each_pair's_order": {"agree": 13, "disagree": 0, "too_close_to_tell": 2}, "mean_difference": -2.72, "mean_absolute_difference_as_percent_of_the_mean_size": 3.3, "mean_absolute_difference_in_changes_between_members_as_percent_of_their_mean_size": 3.0}, "LC-ωPBE-D3(BJ) against ωB97M-V": {"on_each_member's_sign": {"agree": 6, "disagree": 0}, "on_each_pair's_order": {"agree": 13, "disagree": 0, "too_close_to_tell": 2}, "mean_difference": 8.0, "mean_absolute_difference_as_percent_of_the_mean_size": 9.4, "mean_absolute_difference_in_changes_between_members_as_percent_of_their_mean_size": 3.8}, "CCSD(T) against ωB97M-V": {"on_each_member's_sign": {"agree": 6, "disagree": 0}, "on_each_pair's_order": {"agree": 13, "disagree": 0, "too_close_to_tell": 2}, "mean_difference": 7.78, "mean_absolute_difference_as_percent_of_the_mean_size": 9.1, "mean_absolute_difference_in_changes_between_members_as_percent_of_their_mean_size": 7.1}, "ωB97M-V in C-PCM against ωB97M-V": {"on_each_member's_sign": {"agree": 6, "disagree": 0}, "on_each_pair's_order": {"agree": 13, "disagree": 0, "too_close_to_tell": 2}, "mean_difference": -2.78, "mean_absolute_difference_as_percent_of_the_mean_size": 4.6, "mean_absolute_difference_in_changes_between_members_as_percent_of_their_mean_size": 8.4}}}, {"quantity": "the free energy of the whole reaction with the neutral reagent, between separate molecules with no explicit water at 25 °C, in kJ/mol", "methods_and_checks": ["Each cluster is a free molecule, whose name gives the bond that breaks after a dash, or as atoms 1 and 2 of its SMILES, and one step's rate isn't a film's etch rate. The functionals' values are def2-TZVPD single points by PySCF 2.15.1, in SMD water unless another continuum is named, on B3LYP-D4's structures, which a learned potential proposed, and with B3LYP-D4's vibrations. Any CCSD(T) is Psi4 1.11's DLPNO, with MP2's correction to the basis limit and ωB97M-V's solvation. The separate reactants are the cluster alone, and the etchant with its waters, each at 1 mol/L but for water, which is pure.", "Against eight measured equilibria, ωB97M-V's net reactions are 28 kJ/mol (109%) too favourable for the four in which HF replaces a borate's OH, and 6 (47%) off on average for the rest.", {"for": ["HF"], "about": "Against the NBS tables (Wagman et al., J. Phys. Chem. Ref. Data 11, Suppl. 2, 1982), ωB97M-V in SMD hydrates a lone HF 14 kJ/mol (43%) too weakly, and a water 4 kJ/mol (16%) too strongly, which by itself makes the side with HF too high."}], "members": [{"member": "water", "ωB97M-V": 22.1, "PBE0-D3(BJ)": 27.0, "r²SCAN-D4": 20.6, "LC-ωPBE-D3(BJ)": 23.1, "CCSD(T)": 24.1, "ωB97M-V in C-PCM": 15.8}, {"member": "HF", "ωB97M-V": -9.4, "PBE0-D3(BJ)": -1.6, "r²SCAN-D4": -11.5, "LC-ωPBE-D3(BJ)": -6.6, "CCSD(T)": -6.7, "ωB97M-V in C-PCM": -12.8}], "agreement": {"margin": 4.0, "all methods": {"on_each_member's_sign": {"agree": 1, "disagree": 0, "too_close_to_tell": 1}, "on_each_pair's_order": {"agree": 1, "disagree": 0}}, "PBE0-D3(BJ) against ωB97M-V": {"on_each_member's_sign": {"agree": 1, "disagree": 0, "too_close_to_tell": 1}, "on_each_pair's_order": {"agree": 1, "disagree": 0}, "mean_difference": 6.35, "mean_absolute_difference_as_percent_of_the_mean_size": 40.3, "mean_absolute_difference_in_changes_between_members_as_percent_of_their_mean_size": 9.2}, "r²SCAN-D4 against ωB97M-V": {"on_each_member's_sign": {"agree": 2, "disagree": 0}, "on_each_pair's_order": {"agree": 1, "disagree": 0}, "mean_difference": -1.8, "mean_absolute_difference_as_percent_of_the_mean_size": 11.4, "mean_absolute_difference_in_changes_between_members_as_percent_of_their_mean_size": 1.9}, "LC-ωPBE-D3(BJ) against ωB97M-V": {"on_each_member's_sign": {"agree": 2, "disagree": 0}, "on_each_pair's_order": {"agree": 1, "disagree": 0}, "mean_difference": 1.9, "mean_absolute_difference_as_percent_of_the_mean_size": 12.1, "mean_absolute_difference_in_changes_between_members_as_percent_of_their_mean_size": 5.7}, "CCSD(T) against ωB97M-V": {"on_each_member's_sign": {"agree": 2, "disagree": 0}, "on_each_pair's_order": {"agree": 1, "disagree": 0}, "mean_difference": 2.35, "mean_absolute_difference_as_percent_of_the_mean_size": 14.9, "mean_absolute_difference_in_changes_between_members_as_percent_of_their_mean_size": 2.2}, "ωB97M-V in C-PCM against ωB97M-V": {"on_each_member's_sign": {"agree": 2, "disagree": 0}, "on_each_pair's_order": {"agree": 1, "disagree": 0}, "mean_difference": -4.85, "mean_absolute_difference_as_percent_of_the_mean_size": 30.8, "mean_absolute_difference_in_changes_between_members_as_percent_of_their_mean_size": 9.2}}}]}